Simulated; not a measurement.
{"film": "amorphous In–Ga–Zn oxide (In:Ga:Zn = 5:1:3)", "defect": "a proton", "series": "Protons in whole cells of amorphous In–Ga–Zn oxides, from film to film", "method": "Plane-wave PAW DFT in our DFT code, at the one k-point (¼, ¼, ¼) and at the film's own fixed lattice. r²SCAN found the structures, with the middle of a smooth cutoff at 330 eV in the searches and then at 540 eV. HSE06, DD-PBE0 and HISS are single points at those structures, at 510 eV. DD-PBE0 has 1/ε∞ = 0.255 of exact exchange, by the film's calculated ε∞, and HISS is a double range-separated hybrid. An even number of electrons was relaxed without spin, and then tested for a lower magnetic state in r²SCAN, but not in the hybrids. \"HSE06, relaxed\" has each structure converged again in HSE06. The search alone was at the k-point (½, ½, ½). A site is named by the metals about its O in the perfect film. The proton was relaxed from three starts on every O, and from more on the lower ones, with no anneal of the film. The hydride was relaxed in holes throughout the cell, and again about the lowest. A minimum or a hop wasn't kept if its atoms that move over 0.5 Å are 20 or more, and form a chain across the cell, and so join their own images. A glass can relax for good when it's disturbed. So at low or limiting minima the defect was undone and the film relaxed, and any gain of over 0.05 eV was added back there, and at each minimum that is nearer to that film than to the first. That test can miss a gain, so a low site may still owe some of its depth to one. It can also find a gain that a form hadn't taken, which puts that form too high. At −1, H was also searched throughout the cell as a hydroxyl beside two electrons that metals trap, mostly by drawing two metals together as the O between them made way. That search was at (¼, ¼, ¼), and passed over any form whose undoing left the glass itself lower. Each such form has its own correction for images. It had no hops, so how fast it arises is unknown. Hops between those minima were then tried in rounds, the likeliest to carry the flow first, by nudged elastic bands or from guessed saddles, and each saddle was converged and relaxed down both sides. It gets the lesser of their gains, and lies no lower than either. A converged elastic band also joins its own ends, at its top, and a low one that failed to was run longer, with twice the images. A band can step over a narrow saddle or a gain, or pass through a minimum or a hop that spans the cell, and so may join its ends too low. The search paired only minima whose O lie within 3.5 Å in the perfect film, and tried at most two hops between two O. But the film can shift two O together, so a last stage also allowed pairs whose O lie further apart, and any hop that was guessed to be low. It tried those that were likely to lower the way across, in up to six rounds. The long-range barrier is the top of the lowest way that was found from a site to its own periodic image, over the cell's lowest site, without the zero-point energy. The diffusivity D is that of one defect in equilibrium on the whole periodic network, as the mean of three axes. The search aims at the lowest way in any direction, so D is often that of one channel, which repeats from cell to cell. Rates are from harmonic transition-state theory with quantum modes and no thermal expansion, times Skodje and Truhlar's tunnelling factor for a parabolic barrier. A prefactor is one saddle's rate divided by exp(−barrier/kT), so it includes the zero-point energy, which the barrier leaves out. Every method's rate has r²SCAN's prefactor, in which any other mode within 15 cm⁻¹ of zero counts as 15. The modes are the whole cell's, at the search's settings. A site's share of the time includes its vibrations' free energy, and a rate from the lowest site counts only for that site's share. Only the sites and saddles that matter most were converged at 540 eV, and have their own hybrids and modes. The rest keep the search's energies, moved as those moved on average, though a hybrid can reorder them by a few tenths of an eV. A linear fit of ours, of the hybrids' energies to interatomic distances, then picked any further minima of charge +1 that a hybrid might put under the lowest, and up to three of those were converged too. One was passed over if it lay in another relaxed film, or if its own or a neighbour's undoing showed a gain in r²SCAN, or by that fit one of over half its depth in a hybrid. No value is the fit's. It also picked saddles to converge, where their assumed heights made a hybrid's way across seem too low or too high. A step's free energy is never taken as lower than that of either end. Where unconverged minima more than halved D in that way, the weightiest were converged too. A missed hop would make D too low, and a missed deeper site too high. A real film also has rarer and deeper sites than one cell, and other defects that trap, so fewer defects should move more slowly there. A formation energy has the Fermi level at the same method's conduction edge, with the atoms at rest, counts O from ½O₂ and H from ½H₂, and has Kumagai and Oba's correction for a charge's images, as the mean over the cell's converged structures at that charge. The level is the Fermi level at which the lowest forms that were found at the two charges tie, wherever they lie in the cell. It's counted from that edge, so one in the gap is negative. D at the edge is for the Fermi level at the conduction edge, if the proton freely becomes the cell's lowest hydride or, where that was searched, its lowest hydroxyl beside two trapped electrons, which are assumed not to move. It counts H's own three modes in each. A hydride can in fact hop, which may raise it by several decades where the (+1/−1) level is in the gap, while a lower form at −1 would lower it. In, Ga and Zn count as bonded to O within 2.65, 2.35 and 2.5 Å, and to H within 2.45, 2.2 and 2.25. A bond to O is broken or made if it passes that by 0.15 Å on both sides.", "film's_making": "The film is modelled by 6 cubic, periodic and stoichiometric cells of 168 atoms, with no surface and no hydrogen of their own. A learned potential cooled each from a melt, at 10 K/ps from 1,900 to 700 K, at no pressure. 2 more of this film's cells were dropped for beginning to crystallise. r²SCAN relaxed the cells to zero pressure, though a cube keeps a shear stress of about 1 GPa, and aged them: it put a vacancy (neutral, and +2) or a proton at each O, or a hydride beside each metal atom, relaxed, undid that and relaxed again, and kept any form that was over 0.04 eV lower with no O–O or metal–metal bond. A wider search can still find lower ones. A sputtered or ALD film isn't made so, and its structure may differ.", "known_errors": "In six cells of different compositions, r²SCAN's search went on with more starts at every O and about 70% more hops, but within its limits on which minima it pairs. That moved the barrier by at most 0.04 eV (3%), and D at 300 °C by at most 0.4 of a decade. An anneal by a learned potential, of 32 ps at up to 900 K, then led to a deeper site in two, by 0.12 and 0.18 eV (9 and 15% of the barrier, and about a decade in D), or in all six, by up to 0.5, if changes that span the cell count. In 14 cells the lowest site and the two weightiest saddles were converged again in a cell eight times as large, in r²SCAN at the lower cutoff and with no new search. The heights of 27 saddles moved by 0.12 eV (root mean square; 9% of the mean barrier), and by up to 0.3, while 1 didn't converge. None of those cells was of lowered density. Some of a site's depth in a hybrid may be a gain of the film's that r²SCAN lacks. The remaining tests were of single hops in such films. At the full cutoff and with opposite finite differences, 12 hops' r²SCAN prefactors moved by 0.08 of a decade (root mean square; 20%), but the harmonic approximation itself wasn't tested. At the same structures, 31 r²SCAN barriers differed in VASP by 0.05 eV (root mean square; 6%). Against the RPA at the same structures, 36 barriers of defects with H were on average 12% lower in r²SCAN, and 7 to 8% in HSE06 and DD-PBE0, while HISS's scattered by 12%. For 24 of bare vacancies, the root mean square difference was 5% in HSE06 and DD-PBE0, 10% in r²SCAN and 14% in HISS.", "lab_check": "For H⁺ in crystalline In₂O₃, HSE06's diffusivity at 450 °C was 6 times the measured one, within our bar of 30 times, but its activation energy was 44% (0.21 eV) too high, which misses our bar of 25%. In amorphous InGaZnO₄, HSE06's diffusivity (a geometric mean of eight cells) was off from four measured ones by a factor of 12 (from the logarithms' root mean square), within the bar of 30, being about 12 times too low at 100 °C and 19 times too high at 400. Its activation energy was 54% (0.44 eV) over the slope through those four, which misses the bar of 25%, and the other methods' were 46 to 68% over. The search was widened after the first comparison, in which HSE06 had a factor of 14 and 61%. The four are from one study, by way of a later paper's figure, of films rich in H whose ratio we took to be 1:1:1, and don't lie on one line: deuterium's slope up to 200 °C is 0.89 eV, and H's from 300 °C is 1.29. In crystalline ZnO, where we set no bar as measured slopes disagree, HSE06's diffusivity at 300 °C was about 85 times two measured ones, which traps may lower. Models of films' anneals and transistors' drift that were built on like calculations have missed their tests against measurements.", "cell": {"name": "cell 5", "atoms": "In40 Ga8 Zn24 O96", "side_Å": 12.97, "film's_density_g/cm³": 6.31, "defects_per_cm³": "5e+20"}, "search": "432 relaxations and 367 tried hops (7 of them in the last stage) gave 298 minima and 290 saddles that were kept. Of those, 1 sites and 16 tops were converged at 540 eV and kept, which in r²SCAN at 300 °C have 100% of the defect's time and 64% of the resistance. The main ones are given.", "lowest_sites": [{"site": "O 75 (In2Zn)", "hydrogen": [{"nearest_O_Å": 0.999, "next_O_Å": 1.63, "between_those_O_Å": 2.56, "nearest_O's_metals": "In at 2.11 Å (6 O), Zn at 2.13 Å (5 O), In at 2.28 Å (6 O)", "Bader_charge_e": 0.63}], "film's_change": {"furthest_move": "Zn by 0.69 Å", "move_over_0.5_Å": "1 Zn and 1 O", "bonds_broken": "1 In–O and 1 Zn–O", "bonds_made": "1 Zn–O"}, "share_of_the_defect's_time_in_r²SCAN": {"100 °C": "100%", "400 °C": "100%"}}], "lowest_way_across_in_r²SCAN": {"steps": 20, "sites": "O 145 (In3Zn), O 139 (In3), O 123 (In2Zn2), O 74 (In2Zn2), O 80 (In3Zn), O 136 (In2Zn), O 105 (InGaZn), O 147 (In3), O 145 (In3Zn)"}, "limiting_steps": [{"step": "the proton moves to another O", "top": "a saddle", "sites": ["In2Zn", "In3Zn"], "H_moves_Å": 1.69, "film's_change": {"furthest_move": "Zn by 0.57 Å", "move_over_0.5_Å": "1 Zn and 1 O", "bonds_broken": "1 In–O"}, "hydrogen": [{"nearest_O_Å": 1.161, "next_O_Å": 1.31, "between_those_O_Å": 2.39, "nearest_O's_metals": "Zn at 2.03 Å (4 O), In at 2.07 Å (4 O), In at 2.09 Å (5 O)", "Bader_charge_e": 0.6}], "atoms_within_3.5_Å_of_the_moving_H_xyz": "H 0.00 0.00 0.00; O -0.31 0.97 -0.55; O 0.69 -1.11 0.05; Zn 1.52 0.33 -1.18; In -2.03 0.15 -1.41; O -2.34 -1.32 0.17; O -1.57 1.01 1.96; O -0.83 -1.42 -2.25; In 1.42 -1.46 1.96; Ga -2.00 -0.80 1.95; In -0.58 -2.79 -0.57; In -0.37 2.87 0.27; O 2.63 1.33 0.04; O -0.67 -1.93 2.44; O 1.41 0.52 2.87", "imaginary_wavenumber_cm⁻¹": 890, "over_the_lowest_site_eV": {"r²SCAN": 1.68, "HSE06": 1.7, "DD-PBE0": 1.71, "HISS": 1.8, "HSE06, relaxed": 1.71}, "prefactor_from_r²SCAN's_lowest_site_THz": {"100 °C": 910.0, "200 °C": 430.0, "300 °C": 280.0, "400 °C": 210.0}, "share_of_the_network's_resistance_in_r²SCAN": {"100 °C": "31%", "400 °C": "8%"}}, {"step": "the proton moves to another O", "top": "a saddle", "sites": ["In3Zn", "InZn3"], "H_moves_Å": 2.83, "film's_change": {"furthest_move": "Zn by 1.06 Å", "move_over_0.5_Å": "1 Zn, 1 In and 1 O", "bonds_broken": "1 In–O and 1 Zn–O", "bonds_made": "1 In–O"}, "hydrogen": [{"nearest_O_Å": 1.201, "next_O_Å": 1.29, "between_those_O_Å": 2.48, "nearest_O's_metals": "Zn at 2.04 Å (4 O), Zn at 2.19 Å (5 O), Zn at 2.21 Å (4 O), In at 2.37 Å (6 O)", "Bader_charge_e": 0.6}], "atoms_within_3.5_Å_of_the_moving_H_xyz": "H 0.00 0.00 0.00; O 0.35 0.83 -0.80; O -0.41 -1.00 0.70; Zn 0.67 -1.18 -1.67; Zn -2.14 -0.09 1.15; Zn -1.22 2.13 -0.70; O 2.27 -1.24 -0.44; In 1.06 -2.41 0.93; In 2.63 1.02 -0.17; O -2.85 -0.53 -0.63; O -2.28 1.82 0.96; O 2.47 1.03 1.90; Zn 0.99 1.49 -2.78; O -0.49 -2.61 -2.01", "imaginary_wavenumber_cm⁻¹": 1036, "over_the_lowest_site_eV": {"r²SCAN": 1.87, "HSE06": 1.94, "DD-PBE0": 1.96, "HISS": 2.13, "HSE06, relaxed": 1.92}, "prefactor_from_r²SCAN's_lowest_site_THz": {"100 °C": 130000.0, "200 °C": 42000.0, "300 °C": 22000.0, "400 °C": 15000.0}, "share_of_the_network's_resistance_in_r²SCAN": {"100 °C": "27%", "400 °C": "15%"}}, {"step": "the proton turns on its O", "top": "a saddle", "sites": ["In3Zn"], "H_moves_Å": 2.0, "film's_change": {"furthest_move": "O by 0.63 Å", "move_over_0.5_Å": "1 O", "bonds_broken": "1 In–O"}, "hydrogen": [{"nearest_O_Å": 0.964, "next_O_Å": 2.12, "between_those_O_Å": 2.9, "nearest_O's_metals": "Zn at 1.98 Å (5 O), In at 2.12 Å (5 O), In at 2.40 Å (5 O)", "Bader_charge_e": 0.57}], "atoms_within_3.5_Å_of_the_moving_H_xyz": "H 0.00 0.00 0.00; O 0.30 0.49 0.77; O -1.32 -1.61 -0.40; Zn 0.74 -1.13 1.82; In -0.34 -1.11 -2.08; O 0.41 0.91 -2.29; In -1.04 2.12 1.01; O 2.20 -1.66 0.48; In 2.41 1.43 1.42; O -2.81 0.89 1.13; O 1.43 -2.10 -2.16; In -3.23 -0.90 0.12; O 0.96 2.96 1.37; O -2.59 0.96 -2.02; O -0.37 -2.69 2.14", "imaginary_wavenumber_cm⁻¹": 448, "over_the_lowest_site_eV": {"r²SCAN": 1.55, "HSE06": 1.39, "DD-PBE0": 1.39, "HISS": 1.21, "HSE06, relaxed": 1.36}, "prefactor_from_r²SCAN's_lowest_site_THz": {"100 °C": 3.6, "200 °C": 4.7, "300 °C": 5.6, "400 °C": 6.3}, "share_of_the_network's_resistance_in_r²SCAN": {"100 °C": "9%", "400 °C": "4%"}}, {"step": "the film rearranges about the defect", "top": "a saddle", "sites": ["In2Zn2"], "H_moves_Å": 0.79, "film's_change": {"furthest_move": "Zn by 1.36 Å", "move_over_0.5_Å": "1 Zn and 1 In", "bonds_broken": "2 In–O and 2 Zn–O", "bonds_made": "1 In–O and 3 Zn–O"}, "hydrogen": [{"nearest_O_Å": 0.98, "next_O_Å": 1.68, "between_those_O_Å": 2.57, "nearest_O's_metals": "In at 2.11 Å (5 O), In at 2.14 Å (6 O)", "Bader_charge_e": 0.58}], "atoms_within_3.5_Å_of_the_moving_H_xyz": "H 0.00 0.00 0.00; O -0.41 -0.33 0.83; O 0.20 -0.12 -1.66; Zn 1.44 -1.34 -0.69; Zn -1.56 0.89 -1.06; In 1.00 0.25 2.33; In -1.54 -2.06 0.41; O 2.49 -0.49 0.87; O 1.16 2.20 1.22; O -2.37 -0.84 -1.27; O 0.14 -2.97 -0.46; O -1.65 2.53 -0.15; O -0.87 1.17 3.00; In 0.95 1.12 -3.14", "imaginary_wavenumber_cm⁻¹": 64, "over_the_lowest_site_eV": {"r²SCAN": 1.58, "HSE06": 1.61, "DD-PBE0": 1.61, "HISS": 1.68}, "prefactor_from_r²SCAN's_lowest_site_THz": {"100 °C": 180.0, "200 °C": 190.0, "300 °C": 210.0, "400 °C": 220.0}, "share_of_the_network's_resistance_in_r²SCAN": {"100 °C": "1%", "400 °C": "1%"}, "sets_the_barrier_in": ["HSE06", "DD-PBE0", "HISS", "HSE06, relaxed"], "notes": ["Here, a run in relaxed HSE06 failed."]}, {"step": "the proton moves to another O", "top": "a saddle", "sites": ["In3", "In3Zn"], "H_moves_Å": 2.43, "film's_change": {"furthest_move": "O by 0.56 Å", "move_over_0.5_Å": "1 O and 1 In", "bonds_broken": "1 In–O and 1 Zn–O", "bonds_made": "1 Zn–O"}, "hydrogen": [{"nearest_O_Å": 1.18, "next_O_Å": 1.3, "between_those_O_Å": 2.47, "nearest_O's_metals": "Zn at 1.97 Å (4 O), In at 2.11 Å (5 O), In at 2.30 Å (5 O)", "Bader_charge_e": 0.61}], "atoms_within_3.5_Å_of_the_moving_H_xyz": "H 0.00 0.00 0.00; O -1.06 -0.36 0.36; O 1.24 0.33 -0.16; In 1.23 0.75 1.82; O -0.87 0.40 -2.29; Zn -0.90 -1.82 1.68; O -0.35 2.14 1.58; In -1.60 -1.49 -1.57; In 2.18 -1.48 -0.72; O 0.82 -2.44 0.93; In -2.28 1.21 1.07; O 0.18 -2.57 -1.72; Ga 0.79 0.63 -3.14; O 2.14 -0.50 -2.71", "imaginary_wavenumber_cm⁻¹": 830, "over_the_lowest_site_eV": {"r²SCAN": 1.6, "HSE06": 1.51, "DD-PBE0": 1.52, "HISS": 1.53, "HSE06, relaxed": 1.45}, "prefactor_from_r²SCAN's_lowest_site_THz": {"100 °C": 610.0, "200 °C": 320.0, "300 °C": 210.0, "400 °C": 160.0}, "share_of_the_network's_resistance_in_r²SCAN": {"100 °C": "0%", "400 °C": "0%"}, "sets_the_barrier_in": ["r²SCAN"]}], "long-range_barrier_eV": {"r²SCAN": 1.6, "HSE06": 1.61, "DD-PBE0": 1.61, "HISS": 1.68, "HSE06, relaxed": 1.59}, "its_range_across_methods": {"eV": 0.09, "percent_of_their_mean": 5}, "that_barrier_plus_the_lowest_site's_formation_energy_eV": {"r²SCAN": -0.21, "HSE06": -0.05, "DD-PBE0": 0.27, "HISS": 0.34, "HSE06, relaxed": -0.01}, "level_(+1/−1)_between_the_lowest_forms,_with_H⁻_alone_at_−1,_from_the_conduction_edge_eV": {"r²SCAN": 1.49, "HSE06": 1.36, "DD-PBE0": 1.03, "HISS": 0.98, "HSE06, relaxed": 1.31}, "that_level_with_the_lower_of_H⁻_and_a_hydroxyl_beside_two_trapped_electrons_eV": {"r²SCAN": 1.19, "HSE06": 1.01, "DD-PBE0": 0.7, "HISS": 0.71, "HSE06, relaxed": 0.96}, "methods_agree_on_that_one's_sign": true, "note_on_it": "In r²SCAN it rests on a shallow trap, whose electrons the band may take in a larger cell.", "diffusivity": {"100 °C": {"log10_of_D_in_cm²/s": {"r²SCAN": -21.7, "HSE06": -21.6, "DD-PBE0": -21.7, "HISS": -22.5, "HSE06, relaxed": -21.4}, "range_in_decades": 1.0, "log10_of_D_at_the_edge": "the same", "proton's_over_deuteron's_in_r²SCAN": 2.8}, "200 °C": {"log10_of_D_in_cm²/s": {"r²SCAN": -17.1, "HSE06": -17.1, "DD-PBE0": -17.1, "HISS": -17.7, "HSE06, relaxed": -16.9}, "range_in_decades": 0.8, "log10_of_D_at_the_edge": "the same", "proton's_over_deuteron's_in_r²SCAN": 2.1}, "300 °C": {"log10_of_D_in_cm²/s": {"r²SCAN": -14.1, "HSE06": -14.1, "DD-PBE0": -14.2, "HISS": -14.6, "HSE06, relaxed": -14.0}, "range_in_decades": 0.6, "log10_of_D_at_the_edge": "the same", "proton's_over_deuteron's_in_r²SCAN": 1.8}, "400 °C": {"log10_of_D_in_cm²/s": {"r²SCAN": -12.0, "HSE06": -12.0, "DD-PBE0": -12.0, "HISS": -12.4, "HSE06, relaxed": -11.9}, "range_in_decades": 0.5, "log10_of_D_at_the_edge": "the same", "proton's_over_deuteron's_in_r²SCAN": 1.6}}, "Arrhenius_fit_of_D": {"activation_energy_eV": {"r²SCAN": 1.62, "HSE06": 1.6, "DD-PBE0": 1.61, "HISS": 1.68, "HSE06, relaxed": 1.58}, "log10_of_D0_in_cm²/s": {"r²SCAN": 0.1, "HSE06": 0.0, "DD-PBE0": 0.0, "HISS": 0.2, "HSE06, relaxed": -0.1}}, "notes": ["The defect was undone at 40 minima of charge +1, and the film gained under 0.05 eV at each.", "In relaxed HSE06 the barrier rests on a top that has only its HSE06 single point, moved as the others' were.", "At 1 of the converged sites and tops the run in relaxed HSE06 failed or moved away, so the HSE06 single point stands in, plus the others' mean change on relaxing."], "run_times": ["rough r²SCAN relaxations of a search, in our DFT code, 30 runs (168 atoms): 42 to 159 s each on 4 vCPUs (AMD EPYC).", "rough r²SCAN searches for saddles, from guesses or nudged elastic bands, with their descents, in our DFT code, 120 runs (169 atoms): 880 to 4,497 s each on 4 vCPUs (AMD EPYC, Intel Xeon).", "rough r²SCAN searches for saddles, from guesses or nudged elastic bands, with their descents, in our DFT code, 7 runs (169 atoms): 165 to 1,204 s each on 8 vCPUs (AMD EPYC, Intel Xeon).", "rough r²SCAN nudged elastic bands with twice the images, and their saddles and descents, in our DFT code (169 atoms): 468 s on 8 vCPUs (AMD EPYC).", "rough r²SCAN relaxations of a search, in our DFT code, 16 runs (168 atoms): 29 to 137 s each on 8 vCPUs (AMD EPYC, Intel Xeon).", "r²SCAN relaxation and single point, in our DFT code (169 atoms): 13 s on one H200.", "single points in HSE06, DD-PBE0, HISS, with the search for lower states, in our DFT code, 10 runs (169 atoms): 37 to 58 s each on one H200.", "HSE06 relaxation and single point, in our DFT code (169 atoms): 25 s on one H200.", "the whole cell's rough r²SCAN force constants, by finite differences, in our DFT code, 10 runs (169 atoms): 127 to 193 s each on one H200.", "r²SCAN saddle search and single point, in our DFT code, 9 runs (169 atoms): 13 to 23 s each on one H200.", "HSE06 saddle search and single point, in our DFT code, 9 runs (169 atoms): 30 to 72 s each on one H200.", "the molecule H₂ in each method, in our DFT code (2 atoms): 44 s on one H200.", "r²SCAN saddle search and single point, in our DFT code, 7 runs (169 atoms): 225 to 727 s each on 8 vCPUs (AMD EPYC, Intel Xeon).", "single points in HSE06, DD-PBE0, HISS, with the search for lower states, in our DFT code, 7 runs (169 atoms): 40 to 76 s each on one H100.", "HSE06 saddle search and single point, in our DFT code, 6 runs (169 atoms): 36 to 57 s each on one H100.", "the whole cell's rough r²SCAN force constants, by finite differences, in our DFT code, 7 runs (169 atoms): 140 to 161 s each on one H100."]}